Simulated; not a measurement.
{"formula": "Tl2Al2O(PO4)2", "space_group": "P-1", "property": "refractive index and optical absorption", "method": {"name": "r²SCAN by independent particles, moved to HSE06's gap, without excitons, local fields, phonons or spin–orbit coupling", "program": "dft", "known_error": "In our tests on 54 crystals with direct gaps over 1.2 eV, it missed the refractive index measured below the gap by 3% on average, while Abbe numbers were about a quarter too high, and absorption near the edge was often only half the measured."}, "notes": ["If p, d or f levels of Tl form a band edge, spin–orbit coupling mixes them, which can shrink the spread between polarisations.", "The onsets share the error of HSE06's gap. In our tests on 56 compounds of Tl, Pb or Bi, HSE06 without spin–orbit coupling missed the measured gap by 0.5 eV on average, and was usually too wide.", "Coordinates of k are in the reciprocal axes of the conventional cell.", "The remaining notes are on the crystal's structure and ground state.", "The gap in r²SCAN is typically 20 to 30% too narrow, by our tests.", "With spin–orbit coupling a gap in r²SCAN is usually too narrow, so it needn't be nearer the real one than the gap without."], "caution": "Some of these results are doubtful; see the notes after them.", "structure": {"cell": {"a": 4.882, "b": 7.2, "c": 7.744, "alpha": 100.87, "beta": 108.07, "gamma": 109.55}, "sites": [["Tl", "2i", 0.1722, 0.8013, 0.6166], ["Al", "2i", 0.1675, 0.2382, 0.9828], ["P", "2i", 0.3935, 0.6769, 0.233], ["O", "1a", 0, 0, 0], ["O", "2i", 0.0825, 0.7055, 0.2], ["O", "2i", 0.3136, 0.4429, 0.201], ["O", "2i", 0.3631, 0.1876, 0.5668], ["O", "2i", 0.5057, 0.7399, 0.0779]], "relaxed_in": "r²SCAN", "starting_structure": "a calculated one from the Open Quantum Materials Database"}, "values": {"refractive_index_at_long_wavelengths": 1.73, "electronic_permittivity": 2.99, "refractive_index_at_589_nm": 1.76, "refractive_index_at_589_nm_by_polarisation": {"at 28° from a": 1.74, "at 46° from c": 1.75, "nearly perpendicular to the ac plane": 1.79}, "birefringence_at_long_wavelengths": 0.038, "birefringence_at_589_nm": 0.046, "abbe_number": 37, "onset_of_direct_absorption_at_1_per_μm_eV": 5.38, "onset_above_band_gap_eV": 0.32, "onset_of_direct_absorption_at_10_per_μm_eV": 5.5, "direct_absorption_at_589_nm_per_μm": 0, "efficiency_of_an_ideal_solar_cell_0.5_μm_thick_by_direct_absorption_percent": 0.0}, "ground_state": {"method": "r²SCAN", "program": "dft", "energy_above_hull_meV_per_atom": 18, "magnetic_order": "none"}, "notes_on_the_results": {"notes": ["Every transition is moved up by 0.76 eV, which makes the least direct gap 5.38 eV, as in HSE06. The band gap in HSE06 is 5.06 eV, and without phonons nothing is absorbed between the two.", "The transition across r²SCAN's least direct gap, at a point near k = (0.02, 0.28, −0.53), is allowed: its Kane energy 2|p|²/m is 1.18 eV, as a mean over polarisations.", "Some polarisation reaches 1 per μm at 5.38 eV, and at 5.52 eV all of them do, a spread of 0.13 eV. The first polarisation lies nearly perpendicular to the ac plane and the last at 13° from a, 82° apart.", "Up to 12 eV, the mean ε₂, smoothed by 0.1 eV, has peaks of 2.0 at 5.7 eV, 3.3 at 7.2 eV and 3.3 at 7.9 eV.", "Spin–orbit coupling, which is left out, narrows the least direct gap by 0.20 eV, and may move the onsets by as much."]}, "run_times": {"this_property": ["HSE06 single point with band energies (15 atoms, 24 k-points, bands at 7 k-points): 18 s on 16 vCPUs (Intel Xeon).", "r²SCAN single point with independent-particle optics (15 atoms, 80 k-points, 20-point k-mesh for the optics, 97 bands, k·p interpolation between the k-points): 96 s on 4 vCPUs (Intel Xeon).", "r²SCAN single point with independent-particle optics (15 atoms, 80 k-points, 1 k-point for the optics, 30 empty bands): 35 s on 4 vCPUs (Intel Xeon).", "Together these used 14 vCPU-minutes."]}}